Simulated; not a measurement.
{"material": "amorphous SiO₂/largely crystalline HfO₂ with an oxide layer of Tl, at 10.9×10¹⁴ cations/cm²", "family": "thinner and thicker dipole layers between amorphous silica and largely crystalline hafnia", "design": {"dopant": "Tl", "codopant": null, "share": 50, "cations": 12}, "added_cations_1e14_per_cm2": {"Tl": 10.88}, "method": "Learned potentials made this structure. NEP89 quenched the two films, and PET-MAD relaxed them, and then, with every mass set to 25 u, melted the middle of the stack at 5000 K, held it at 3200 K for 4.5 ps, cooled it to 1400 K in 9 ps and then to 100 K, and relaxed it. r²SCAN at 500 eV (PAW, Γ point, dipole correction) then relaxed it for up to 12 steps, towards 0.12 eV/Å. Atoms tagged 0 stayed where the potentials put them, and those tagged 2 moved as one body. The undoped stacks' and crystalline oxides' values were calculated beforehand in the DFT code, with the same PAW files. A threshold shift is the vacuum step of a blank, which is the same stack with a layer of HfO₂, less this stack's. The blank's layer has as many cations as this one. What HSE06 adds to the blank is taken from a blank with eight. No cell was tested for whether bonds still join the silica to the hafnia.", "check_against_measurements": "At this dose the method failed its check. With La, Al and Y, mean shifts from the blank were 0.37 V off, where predicting no shift gives 0.29, though the three came out in the measured order. From the stack with no layer, which wasn't the check's zero, they were 0.20 V off. The measured values were interpolated or scaled from other doses, and the other elements and quantities are unchecked at this one. No measured shift was compared for Tl.", "limits": "There is no silicon channel, gate metal or fixed charge, and the layer was put at the interface by hand. The potentials have no explicit long-range electrostatics. PET-MAD's energies favour large dipoles more than r²SCAN's do, so it probably exaggerates differences between layers. The slab's free faces can set its gap. The melt's height is fixed by an assumed volume for each oxide, which the added thickness mostly repeats.", "note": "This is one small glass. Its step scatters from glass to glass by 0.6 to 1.2 V, depending on the layer, so only the mean of many is a prediction. A state's shares are as the DFT code divides it among the atoms, and another division would give other shares.", "zero_of_the_shifts": "The blank only adds HfO₂ to HfO₂, which should shift nothing, yet its vacuum step lies 0.41 ± 0.05 V from that of the stack with no layer, for an unknown cause. So the zero of these shifts is unsure by about that much, and those from the blank were mostly more negative than the measured ones.", "threshold_shift_of_all_cells_V": {"mean": -1.462, "standard_error": 0.076, "cells": 119, "mean_from_the_stack_with_no_layer": -1.042}, "r2SCAN": {"vacuum_step_hafnia_less_silica_eV": 0.309, "slab_gap_eV": 2.445, "highest_filled_state_shares": {"O": 0.5, "Si": 0.0, "Hf": 0.03, "Tl": 0.47}, "lowest_empty_state_shares": {"O": 0.29, "Si": 0.02, "Hf": 0.07, "Tl": 0.62}, "threshold_shift_V": -2.855, "largest_force_left_eV_per_angstrom": 0.304, "dopants": {"Tl": {"effective_coordination_number": 2.36, "oxygen_bond_angstrom": 2.463, "share_of_its_oxygens_on_Si": 0.3, "share_of_its_oxygens_on_Hf": 0.7}}, "Si_O_Si_bridges": 46, "oxygens_on_one_Si": 4, "O_O_bonds": 0}, "structure_from_the_learned_potentials": {"cell_angstrom": [10.5, 10.5, 30.0], "elements": "O O Si O O O O Si Si O O Si O O O Si O O Si Si Si O O Si O O O Si O O Si Si O O O O O Si Si O O O Si Si O O Si O O Si O O O O O O O O O Si O Si Si O O O O Si Si O O Si Hf O O O Hf Hf O O O Hf O Hf O Hf Hf O O Hf Hf O O O O Hf O O O O Hf Hf O Hf Hf O O O O O O O O O Hf Hf Hf Hf O O O O O Hf O O Hf O O O O Hf O O O Hf Hf O O O Hf O O O Tl O Tl Tl Tl Tl Tl O O O Tl Tl Tl Tl Tl Tl O O", "tags": "100010111010110001101101111100110011101101010001000101011110010100001000112212121111212222222122211212122112112211121222122111111112122211221221111111111111111111", "positions_angstrom": [[9.815, 2.822, 10.122], [0.514, 7.755, 7.852], [7.578, 5.099, 5.891], [5.448, 2.96, 7.245], [10.495, 0.224, 10.815], [6.96, 9.418, 5.674], [9.615, 7.374, 12.244], [8.759, 3.33, 11.234], [2.585, 0.592, 9.215], [1.35, 4.02, 5.306], [0.877, 9.382, 12.807], [0.034, 3.964, 6.291], [1.334, 1.611, 9.1], [4.189, 1.524, 13.938], [3.249, 5.728, 5.537], [6.077, 6.374, 8.145], [7.47, 6.648, 5.317], [10.006, 6.19, 9.764], [10.349, 1.374, 9.679], [3.808, 7.034, 6.301], [5.762, 2.995, 10.628], [7.283, 3.624, 10.593], [5.039, 7.69, 5.472], [7.933, 0.531, 12.198], [1.355, 6.061, 11.652], [7.688, 0.022, 10.65], [5.715, 1.435, 10.233], [5.358, 7.788, 10.637], [6.71, 7.757, 7.578], [0.316, 5.029, 7.482], [6.398, 0.089, 9.624], [1.225, 9.754, 11.273], [4.504, 6.445, 7.675], [2.979, 3.756, 7.378], [8.63, 2.047, 12.242], [2.583, 0.124, 10.829], [9.411, 4.717, 11.853], [4.164, 3.02, 8.202], [10.211, 6.108, 11.393], [9.874, 8.306, 14.789], [4.05, 3.232, 5.054], [2.053, 6.17, 9.161], [5.555, 2.891, 5.639], [9.893, 8.698, 13.279], [9.461, 0.794, 8.485], [3.743, 1.508, 8.61], [9.966, 0.881, 6.955], [5.479, 9.247, 9.851], [0.534, 10.145, 6.643], [2.902, 4.169, 5.787], [2.411, 9.718, 8.382], [6.064, 6.567, 9.761], [6.595, 4.036, 5.127], [5.28, 3.117, 12.175], [0.008, 2.388, 6.679], [6.334, 3.06, 14.64], [6.536, 0.825, 13.018], [3.77, 7.334, 10.843], [1.372, 8.352, 10.496], [0.559, 6.25, 8.493], [9.084, 4.483, 5.725], [5.618, 2.162, 13.545], [1.488, 8.949, 7.296], [4.71, 3.724, 9.598], [8.576, 0.774, 6.145], [6.12, 1.372, 5.464], [6.996, 5.216, 7.426], [7.029, 0.372, 6.4], [2.235, 6.965, 10.566], [2.605, 8.134, 6.411], [6.599, 0.377, 8.024], [6.583, 7.89, 5.953], [1.748, 2.004, 19.492], [3.047, 0.106, 19.311], [6.56, 5.458, 24.938], [1.641, 0.21, 23.132], [4.396, 3.686, 20.808], [2.752, 8.957, 23.414], [5.556, 1.945, 21.166], [9.418, 3.709, 22.933], [6.883, 5.296, 17.351], [1.754, 5.439, 19.488], [8.312, 0.335, 19.246], [9.666, 3.73, 20.768], [4.118, 1.96, 24.902], [1.72, 8.956, 19.815], [0.165, 0.207, 24.519], [4.171, 0.211, 22.938], [9.366, 1.96, 24.893], [2.755, 1.96, 23.423], [8.002, 5.458, 23.41], [9.365, 5.463, 24.889], [6.561, 8.953, 24.938], [0.537, 0.066, 19.213], [1.309, 1.958, 24.946], [5.416, 0.205, 24.523], [4.168, 3.707, 22.939], [0.282, 8.964, 21.2], [1.916, 5.574, 17.446], [6.887, 3.706, 23.131], [4.466, 7.181, 20.782], [5.415, 7.205, 24.516], [0.281, 5.48, 20.966], [5.416, 3.706, 24.524], [8.004, 1.957, 23.416], [8.264, 5.435, 21.227], [3.028, 5.475, 21.219], [1.638, 3.708, 23.133], [5.552, 5.405, 20.921], [5.528, 8.964, 20.943], [9.415, 7.207, 22.927], [6.888, 0.207, 23.129], [0.547, 3.729, 19.193], [7.184, 8.885, 17.409], [6.995, 1.948, 19.748], [0.163, 3.708, 24.522], [7.0, 8.923, 19.425], [2.752, 5.46, 23.416], [1.307, 5.461, 24.94], [9.419, 0.212, 22.931], [8.309, 7.139, 19.279], [4.166, 7.206, 22.932], [6.56, 1.954, 24.942], [4.432, 0.204, 20.806], [8.27, 1.94, 21.318], [0.258, 1.938, 20.937], [9.633, 0.198, 20.795], [5.803, 0.311, 19.184], [3.054, 3.701, 19.311], [3.037, 8.965, 21.335], [3.014, 1.935, 21.222], [0.163, 7.208, 24.514], [8.256, 8.974, 21.172], [1.634, 7.208, 23.122], [4.118, 8.956, 24.888], [8.002, 8.957, 23.408], [7.006, 5.439, 19.425], [5.789, 7.191, 19.176], [6.886, 7.207, 23.121], [1.31, 8.955, 24.938], [9.63, 7.194, 20.8], [9.367, 8.959, 24.884], [4.116, 5.461, 24.894], [1.819, 1.826, 17.434], [7.182, 0.362, 16.381], [8.781, 9.885, 12.947], [3.242, 7.315, 16.891], [1.361, 3.771, 16.072], [6.962, 5.941, 13.034], [9.791, 6.887, 16.888], [10.372, 0.465, 16.92], [0.55, 7.338, 19.232], [3.058, 7.326, 19.313], [8.267, 3.622, 19.298], [2.501, 2.585, 12.699], [6.462, 7.228, 16.056], [4.573, 9.372, 13.617], [8.197, 3.694, 16.118], [3.792, 0.546, 16.955], [4.754, 3.993, 16.938], [5.989, 7.902, 12.091], [5.75, 3.535, 19.172]]}, "structure_after_r2SCAN": {"cell_angstrom": [10.5, 10.5, 30.0], "elements": "O O Si O O O O Si Si O O Si O O O Si O O Si Si Si O O Si O O O Si O O Si Si O O O O O Si Si O O O Si Si O O Si O O Si O O O O O O O O O Si O Si Si O O O O Si Si O O Si Hf O O O Hf Hf O O O Hf O Hf O Hf Hf O O Hf Hf O O O O Hf O O O O Hf Hf O Hf Hf O O O O O O O O O Hf Hf Hf Hf O O O O O Hf O O Hf O O O O Hf O O O Hf Hf O O O Hf O O O Tl O Tl Tl Tl Tl Tl O O O Tl Tl Tl Tl Tl Tl O O", "tags": "100010111010110001101101111100110011101101010001000101011110010100001000112212121111212222222122211212122112112211121222122111111112122211221221111111111111111111", "positions_angstrom": [[9.83, 2.807, 10.13], [0.514, 7.755, 7.852], [7.578, 5.099, 5.891], [5.448, 2.96, 7.245], [10.516, 0.196, 10.786], [6.96, 9.418, 5.674], [9.651, 7.366, 12.23], [8.75, 3.315, 11.223], [2.589, 0.592, 9.218], [1.35, 4.02, 5.306], [0.912, 9.37, 12.786], [0.034, 3.964, 6.291], [1.336, 1.605, 9.079], [4.021, 1.273, 13.527], [3.249, 5.728, 5.537], [6.077, 6.374, 8.145], [7.47, 6.648, 5.317], [10.012, 6.183, 9.758], [10.36, 1.364, 9.677], [3.808, 7.034, 6.301], [5.782, 2.97, 10.596], [7.3, 3.598, 10.523], [5.039, 7.69, 5.472], [7.937, 0.49, 12.155], [1.361, 6.04, 11.625], [7.737, 0.002, 10.59], [5.725, 1.41, 10.202], [5.393, 7.742, 10.665], [6.71, 7.757, 7.578], [0.316, 5.029, 7.482], [6.412, 0.059, 9.624], [1.246, 9.739, 11.255], [4.504, 6.445, 7.675], [2.979, 3.756, 7.378], [8.601, 2.024, 12.216], [2.593, 0.114, 10.814], [9.392, 4.709, 11.837], [4.164, 3.02, 8.202], [10.211, 6.09, 11.389], [9.925, 8.318, 14.77], [4.05, 3.232, 5.054], [2.058, 6.17, 9.139], [5.555, 2.891, 5.639], [9.926, 8.69, 13.251], [9.461, 0.794, 8.485], [3.743, 1.508, 8.61], [9.966, 0.881, 6.955], [5.51, 9.21, 9.874], [0.534, 10.145, 6.643], [2.902, 4.169, 5.787], [2.411, 9.718, 8.382], [6.076, 6.537, 9.751], [6.595, 4.036, 5.127], [5.324, 3.081, 12.137], [0.008, 2.388, 6.679], [6.058, 2.713, 14.654], [6.5, 0.699, 12.89], [3.79, 7.3, 10.832], [1.401, 8.338, 10.478], [0.559, 6.25, 8.493], [9.084, 4.483, 5.725], [5.492, 1.942, 13.393], [1.488, 8.949, 7.296], [4.72, 3.718, 9.585], [8.576, 0.774, 6.145], [6.12, 1.372, 5.464], [6.996, 5.216, 7.426], [7.029, 0.372, 6.4], [2.253, 6.947, 10.556], [2.605, 8.134, 6.411], [6.599, 0.377, 8.024], [6.583, 7.89, 5.953], [0.726, 1.133, 19.049], [2.04, -0.766, 18.825], [5.551, 4.586, 24.475], [0.632, -0.662, 22.669], [3.364, 2.843, 20.349], [1.743, 8.085, 22.951], [4.535, 1.082, 20.718], [8.408, 2.837, 22.47], [6.043, 4.5, 16.99], [0.743, 4.549, 18.974], [7.268, -0.549, 18.821], [8.676, 2.854, 20.323], [3.108, 1.088, 24.439], [0.7, 8.092, 19.318], [-0.844, -0.665, 24.056], [3.162, -0.661, 22.475], [8.357, 1.088, 24.43], [1.746, 1.088, 22.96], [6.993, 4.586, 22.947], [8.356, 4.591, 24.426], [5.552, 8.081, 24.475], [-0.486, -0.782, 18.741], [0.3, 1.086, 24.483], [4.407, -0.667, 24.06], [3.159, 2.835, 22.476], [-0.711, 8.095, 20.729], [0.782, 4.64, 16.947], [5.878, 2.834, 22.668], [3.392, 6.32, 20.312], [4.406, 6.333, 24.053], [-0.72, 4.63, 20.458], [4.406, 2.834, 24.061], [6.994, 1.085, 22.953], [7.269, 4.556, 20.768], [2.013, 4.595, 20.747], [0.629, 2.836, 22.67], [4.523, 4.575, 20.497], [4.51, 8.094, 20.491], [8.406, 6.335, 22.464], [5.879, -0.665, 22.666], [-0.478, 2.821, 18.749], [6.225, 8.021, 16.98], [5.968, 1.1, 19.328], [-0.846, 2.836, 24.058], [5.99, 8.083, 19.054], [1.743, 4.588, 22.953], [0.298, 4.589, 24.477], [8.41, -0.66, 22.468], [7.275, 6.308, 18.875], [3.157, 6.334, 22.469], [5.551, 1.082, 24.479], [3.404, -0.658, 20.354], [7.271, 1.083, 20.853], [-0.737, 1.06, 20.508], [8.637, -0.663, 20.34], [4.778, -0.548, 18.736], [2.03, 2.833, 18.843], [2.019, 8.1, 20.848], [2.002, 1.059, 20.742], [-0.846, 6.336, 24.05], [7.252, 8.118, 20.733], [0.625, 6.336, 22.658], [3.109, 8.084, 24.425], [6.993, 8.085, 22.945], [5.996, 4.567, 19.063], [4.753, 6.335, 18.698], [5.877, 6.335, 22.658], [0.3, 8.083, 24.475], [8.65, 6.336, 20.355], [8.358, 8.087, 24.421], [3.107, 4.589, 24.431], [0.83, 0.943, 16.955], [6.113, -0.347, 16.294], [8.823, 9.87, 12.894], [1.438, 6.701, 16.204], [0.764, 2.863, 15.55], [6.907, 5.971, 13.316], [8.411, 6.549, 16.613], [9.294, -0.152, 16.392], [-0.522, 6.518, 18.698], [1.996, 6.428, 18.838], [7.279, 2.752, 18.839], [2.403, 2.712, 12.501], [4.812, 6.382, 16.201], [4.236, 9.252, 13.537], [7.866, 3.212, 16.224], [2.74, -0.312, 16.543], [4.131, 3.125, 16.326], [6.017, 7.809, 12.114], [4.765, 2.718, 18.762]]}, "run_times": ["melt and quench of 2 cells with the learned potential PET-MAD, 64 runs (162 atoms): 2,665 to 5,609 s each on 4 vCPUs (AMD EPYC, Intel Xeon).", "r²SCAN relaxation, 119 runs (162 atoms): 107 to 829 s each on 16 vCPUs (AMD EPYC, Intel Xeon).", "HSE06 single point, 4 runs (162 atoms): 426 to 900 s each on 16 vCPUs (AMD EPYC, Intel Xeon)."]}